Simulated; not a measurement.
{"formula": "BiSnSe", "space_group": "P3m1", "property": "refractive index and optical absorption", "method": {"name": "r²SCAN+rVV10 by independent particles, moved to HSE06's gap, without excitons, local fields, phonons or spin–orbit coupling", "program": "dft", "known_error": "In our test on PbTe, whose gap spin–orbit coupling nearly closes, this method falsely made it a solar cell of 28% efficiency."}, "notes": ["If p, d or f levels of Bi form a band edge, spin–orbit coupling mixes them, which can shrink the spread between polarisations.", "The remaining notes are on the crystal's structure and ground state.", "Without spin–orbit coupling, the gap in r²SCAN+rVV10 of a compound of Pb, Bi or Po can be far wider than the real one, as it is in PbTe and Bi₂Te₃.", "With spin–orbit coupling a gap in r²SCAN+rVV10 is usually too narrow, so it needn't be nearer the real one than the gap without."], "caution": "Some of these results are doubtful; see the notes after them.", "values": {"refractive_index_at_long_wavelengths": 5.98, "electronic_permittivity": 35.8, "refractive_index_at_589_nm": 5.29, "refractive_index_at_589_nm_by_polarisation": {"across c": 5.26, "along c": 5.51}, "birefringence_at_long_wavelengths": 0.371, "birefringence_at_589_nm": 0.248, "abbe_number": null, "onset_of_direct_absorption_at_1_per_μm_eV": 0.42, "onset_above_band_gap_eV": 0.2, "onset_of_direct_absorption_at_10_per_μm_eV": 0.78, "direct_absorption_at_589_nm_per_μm": 91, "efficiency_of_an_ideal_solar_cell_0.5_μm_thick_by_direct_absorption_percent": 1.8}, "structure": {"cell": {"a": 4.313, "c": 11.232}, "sites": [["Bi", "1a", 0, 0, 0], ["Bi", "1b", "1/3", "2/3", 0.1532], ["Sn", "1a", 0, 0, 0.486], ["Sn", "1c", "2/3", "1/3", 0.7963], ["Se", "1b", "1/3", "2/3", 0.6747], ["Se", "1c", "2/3", "1/3", 0.3633]], "relaxed_in": "r²SCAN+rVV10", "starting_structure": "a calculated one from the Alexandria database"}, "ground_state": {"method": "r²SCAN+rVV10", "program": "dft", "energy_above_hull_meV_per_atom": 58, "magnetic_order": "none"}, "notes_on_the_results": {"notes": ["Spin–orbit coupling takes much of HSE06's gap, so this spectrum, which lacks it, may be far from the real one.", "Every transition is moved up by 0.09 eV, which makes the least direct gap 0.40 eV, as in HSE06. The band gap in HSE06 is 0.22 eV, and without phonons nothing is absorbed between the two.", "The transition across r²SCAN+rVV10's least direct gap, at L, is allowed: its Kane energy 2|p|²/m is 1.40 eV, as a mean over polarisations (0.65 across c and 2.9 along c).", "Some polarisation reaches 1 per μm at 0.40 eV, and at 0.48 eV all of them do, a spread of 0.08 eV. By axis, it is first reached at 0.48 eV across c and 0.40 eV along c.", "Up to 7 eV, the mean ε₂, smoothed by 0.1 eV, has a peak of 44 at 2.1 eV.", "Light of 589 nm lies above the direct gap, so the index there is the real part of a complex one, which we haven't tested and which can change fast with the wavelength. The mean index doesn't rise from 656 nm to 486, where it is 5.74 and 3.58, so it has no Abbe number.", "Sunlight (AM1.5G) offers 69.0 mA/cm² above the band gap of 0.22 eV, of which a film 500 nm thick on a mirror, with no reflection at its front, absorbs 66.3 by direct transitions. With only the radiative loss of a perfect absorber with that gap, a film's efficiency would be 1.8%.", "Spin–orbit coupling, which is left out, leaves little or no band gap, and may move the onsets too. A solar cell's efficiency could be far from this one.", "The onsets share the error of HSE06's gap. In our tests on 27 semiconductors to which it gave under 1 eV, HSE06 missed the measured gap by 0.2 eV on average.", "The remaining notes are on the crystal's structure and ground state.", "Spin–orbit coupling takes the ground state's density of states at the Fermi level from 0.00 to 0.05 per eV per atom."]}, "run_times": {"this_property": ["HSE06 single point with band energies, 3 runs (6 atoms, 144 k-points): from 45 s (bands at 6 k-points) to 50 s (bands at 9 k-points) on 16 vCPUs (AMD EPYC), summing to 2.4 min.", "r²SCAN+rVV10 single point with independent-particle optics (6 atoms, 243 k-points, 78 bands, k·p interpolation between the k-points): 38 s on 4 vCPUs (AMD EPYC).", "r²SCAN+rVV10 single point with independent-particle optics (6 atoms, 243 k-points, 1 k-point for the optics, 9 empty bands): 29 s on 4 vCPUs (AMD EPYC).", "Together these used 42 vCPU-minutes."]}}